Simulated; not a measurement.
{"formula": "HgMnAl4Se8", "space_group": "P-4", "property": "orbital make-up of the electronic states", "method": {"name": "r²SCAN+rVV10, with Löwdin's projections of the states", "program": "our DFT code", "known_error": "In our tests on 61 crystals, our DFT code and VASP agreed within 0.05 eV on a centre and 1 point on a share nine times in ten, but another choice of orbitals often changes a share by 10 to 60% of itself, and typically moves a centre by 0.1 eV, or by 0.3 for an early metal's d and 0.7 for a metal's p."}, "notes": ["Our DFT code projects the states on free atoms' orbitals, made orthogonal by Löwdin's method, and our own script averages over energy, so counts and shares are approximate.", "A shell's centre is the mean energy of the middle 80% of its filled states, over all its element's atoms, and its marks are the means around their 10% and 90% points. Its count includes its share of the bonds, so a formally empty shell has one too.", "Energies are from the valence-band top, and states are counted down to −12 eV, or −17 for Hg 5d, Al 3p and Se 4p. A shell may have gaps between its marks, so its centre is a mean and needn't be a level. Weight in a distant band can pull a mark far out, and the centre too.", "The shares of the highest filled and the lowest empty state are means over any states that are degenerate with them. Those within 0.3 eV can differ, since a flatter band nearby can outweigh that state.", "These states are calculated without spin–orbit coupling, which would split Hg 5d and Se 4p.", "The remaining notes are on the crystal's structure and ground state.", "Without a U, the gap in r²SCAN+rVV10 of a compound with moments on an open d shell can be several times too narrow.", "r²SCAN+rVV10 can choose the wrong magnetic order, or give one to a crystal that really has none."], "caution": "Some of these results are doubtful; see the notes after them.", "values": {"filled_shells": {"Hg 5d": {"electrons_per_atom": 10.0, "centre_eV": -6.29, "lower_mark_eV": -6.5, "upper_mark_eV": -4.9}, "Mn 3d": {"electrons_per_atom": 5.3, "centre_eV": -2.47, "lower_mark_eV": -3.5, "upper_mark_eV": -0.7}, "Al 3p": {"electrons_per_atom": 1.7, "centre_eV": null, "lower_mark_eV": null, "upper_mark_eV": -1.5}, "Se 4p": {"electrons_per_atom": 4.7, "centre_eV": -2.24, "lower_mark_eV": -4.9, "upper_mark_eV": -0.5}}, "shares_within_0.3_eV_of_the_valence_band_top_percent": {"Se 4p": 82, "Mn 3d": 11, "Al 3p": 2, "Hg 5d": 1, "the rest": 4}, "shares_within_0.3_eV_of_the_conduction_band_bottom_percent": {"Se 4p": 26, "Mn 3d": 9, "Al 3p": 3, "the rest": 63}, "shares_of_the_highest_filled_state_percent": {"Se 4p": 82, "Mn 3d": 13, "Al 3p": 1, "Hg 5d": 1, "the rest": 4}, "shares_of_the_lowest_empty_state_percent": {"Se 4p": 24, "Mn 3d": 6, "the rest": 70}}, "structure": {"cell": {"a": 5.721, "c": 10.741}, "sites": [["Hg", "1a", 0, 0, 0], ["Mn", "1d", 0.5, 0.5, 0.5], ["Al", "1b", 0, 0, 0.5], ["Al", "1c", 0.5, 0.5, 0], ["Al", "2g", 0, 0.5, 0.2516], ["Se", "4h", 0.2357, 0.2411, 0.6322], ["Se", "4h", 0.2632, 0.7241, 0.8597]], "relaxed_in": "r²SCAN+rVV10", "starting_structure": "a calculated one, made by putting other elements into a structure from the Materials Project or the Crystallography Open Database and relaxing it with the learned potential PET-OMat"}, "ground_state": {"method": "r²SCAN+rVV10", "program": "our DFT code", "energy_above_hull_meV_per_atom": 1, "magnetic_order": "antiferromagnetic"}, "notes_on_the_results": {"notes": ["Part of Al 3p lies far down, among the s bands, which pull its lower mark down to −12.7 eV, and can pull its centre too, which comes out at −5.67 eV, so neither is given as a value.", "The rest of the states lies in shells that aren't named, such as most elements' outer s, or in no orbital, as between the atoms. At the conduction-band bottom it is so large that the named shells are a poor description. Most metals' empty p shells aren't projected on, so their neighbours' counts and shares take in part of that weight."]}, "run_times": {"this_property": ["Our DFT code, r²SCAN+rVV10 single point with density of states (28 atoms, 45 k-points, 300-point k-mesh for the density of states, spin-polarised): 7.9 min on 16 vCPUs (Intel Xeon)."]}}